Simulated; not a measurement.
{"formula": "TiAu6Al2", "space_group": "Fmmm", "property": "optical response and colour of a metal", "method": {"name": "r²SCAN", "program": "dft", "known_error": "In our tests on 21 metals, its reflectance near 633 nm missed the measured one by 4 percentage points in the median, but by 19 to 28 in copper, TiN and AuAl₂, and in an earlier test by 38 in VN."}, "notes": ["The spectrum is that of independent particles, without local fields or spin–orbit coupling. The free electrons' damping isn't calculated, but taken as 0.1 eV. The transitions between bands are smeared by 0.1 eV, and their lifetimes, which would smooth peaks and dips, are left out.", "A reflectance is a flat surface's at normal incidence, and the colour is that of its mirror reflection in daylight. They and ε are means over polarisations. The film is free-standing and has that mean ε, and the sunlight is AM1.5G. The sphere is far smaller than the wavelength, and a value for a range is a mean over photon energy. The dip is the lowest clear local minimum from 390 to 750 nm, and its place is only rough.", "r²SCAN puts the filled d bands of Au too high, so any transitions from them begin too low, in a true metal by some tenths of an eV.", "The lowest plasmon is taken as the first energy at which ε₁ rises through zero with an ε₂ under 2, or under 5 if that zero is sharp."], "values": {"unscreened_plasma_energy_of_free_electrons_eV": 4.29, "least_unscreened_plasma_energy_over_polarisations_eV": 3.34, "polarisation_of_plasmon_and_onset": "along a", "lowest_plasmon_eV": null, "interband_onset_eV": null, "reflectance_percent": {"450 nm": 53, "550 nm": 54, "633 nm": 57, "650 nm": 57}, "permittivity_at_633_nm": {"ε1": 2.7, "ε2": 28}, "dip_in_reflectance": {"wavelength_nm": 410, "reflectance_percent": 51}, "interband_ε2": {"0.5 eV": 17, "0.75 eV": 25, "1 eV": 30, "1.25 eV": 27, "1.5 eV": 28, "2 eV": 26, "3 eV": 17, "5 eV": 7.6}, "colour_CIELAB": {"L*": 79, "a*": 0, "b*": 2, "C*": 2}, "sunlight_absorbed_by_an_opaque_piece_percent": 44, "daylight_through_a_10_nm_film_percent": 18, "width_of_hyperbolic_range_eV": 0.0, "absorption_of_a_small_sphere_in_water_um2_per_um3": {"400 to 700 nm": 12, "700 to 1350 nm": 4.2}, "mean_interband_ε2_from_800_to_2500_nm": 26}, "structure": {"cell": {"a": 4.76, "b": 8.613, "c": 14.506}, "sites": [["Ti", "4a", 0, 0, 0], ["Au", "8h", 0, 0.3364, 0], ["Au", "16m", 0, 0.1586, 0.1686], ["Al", "8i", 0, 0, 0.3383]], "relaxed_in": "r²SCAN", "starting_structure": "a guess, made by putting other elements into another crystal's structure, and relaxing or resizing it with learned potentials"}, "ground_state": {"method": "r²SCAN", "program": "dft", "energy_above_hull_meV_per_atom": 8, "magnetic_order": "none"}, "notes_on_the_results": {"notes": ["The free electrons' plasma energy is 4.29 eV (5.1 along a, 3.3 along b and 4.3 along c). The plasmon is given for light polarised along a, where the crystal conducts best. That polarisation's ε₁ first rises through zero at 0.95 eV, but with an ε₂ of 31 that is too damped to count as a plasmon. That polarisation has no plasmon up to 21 eV.", "Up to 8 eV, the mean ε₂ of the transitions between bands has a local peak of 30 at 1.0 eV. For light polarised along a, the ε₂ of the transitions between bands is already over 1 at 0.3 eV, the lowest energy that is looked at, so no onset is given.", "The absorption of a small sphere of it in water has no strong, clear peak between 0.5 and 5 eV, but rises to 70 μm² per μm³ by 5 eV. The sphere's plasmon needs ε₁ near −3.5 and a small ε₂.", "From 2.22 eV to 3.24 eV, ε₁ is negative for one polarisation and positive for another, and that is the widest of several such stretches. But to count as hyperbolic it has to be larger in size than ε₂ in both, and no such range is 0.05 eV wide. Within that stretch it comes nearest at 2.89 eV, where ε is −0.02 + 16i along a, 2.7 + 16i along b and −3.4 + 21i along c."]}, "run_times": {"this_property": ["r²SCAN single point with independent-particle optics (9 atoms, 486 k-points, 117 bands, k·p interpolation between the k-points): 1.8 min on 4 vCPUs (AMD EPYC)."]}}